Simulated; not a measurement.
{"formula": "C4H6N6O", "space_group": "Cc", "property": "orbital make-up of the electronic states", "method": {"name": "r²SCAN+rVV10, with Löwdin's projections of the states", "program": "our DFT code", "known_error": "In our tests on 61 crystals, our DFT code and VASP agreed within 0.05 eV on a centre and 1 point on a share nine times in ten, but another choice of orbitals often changes a share by 10 to 60% of itself, and typically moves a centre by 0.1 eV, or by 0.3 for an early metal's d and 0.7 for a metal's p."}, "notes": ["Our DFT code projects the states on free atoms' orbitals, made orthogonal by Löwdin's method, and our own script averages over energy, so counts and shares are approximate.", "A shell's centre is the mean energy of the middle 80% of its filled states, over all its element's atoms, and its marks are the means around their 10% and 90% points. Its count includes its share of the bonds, so a formally empty shell has one too.", "Energies are from the valence-band top, and states are counted down to −12 eV. A shell may have gaps between its marks, so its centre is a mean and needn't be a level. Weight in a distant band can pull a mark far out, and the centre too.", "The shares of the highest filled and the lowest empty state are means over any states that are degenerate with them. Those within 0.3 eV can differ, since a flatter band nearby can outweigh that state.", "The rest of the states lies in shells that aren't named, such as most elements' outer s, or in no orbital, as between the atoms.", "The remaining notes are on the crystal's structure and ground state.", "In a crystal of molecules, the gap in r²SCAN+rVV10 was typically 35 to 45% narrower than by G₀W₀ in our tests."], "caution": "Some of these results are doubtful; see the notes after them.", "structure": {"cell": {"a": 3.589, "b": 15.996, "c": 10.766, "beta": 92.34}, "sites": [["C", "4a", 0, 0.1081, 0], ["C", "4a", 0.0219, 0.1579, 0.3405], ["C", "4a", 0.0514, 0.1622, 0.5422], ["C", "4a", 0.2387, 0.2183, 0.9387], ["H", "4a", 0.0236, 0.184, 0.6365], ["H", "4a", 0.336, 0.4302, 0.3128], ["H", "4a", 0.3938, 0.442, 0.556], ["H", "4a", 0.4498, 0.0339, 0.6422], ["H", "4a", 0.4366, 0.0237, 0.2622], ["H", "4a", 0.4693, 0.3243, 0.7447], ["O", "4a", 0.1027, 0.4916, 0.2098], ["N", "4a", 0.1213, 0.1823, 0.8341], ["N", "4a", 0.172, 0.1765, 0.0439], ["N", "4a", 0.1977, 0.0908, 0.3799], ["N", "4a", 0.2164, 0.0936, 0.5084], ["N", "4a", 0.4238, 0.295, 0.9397], ["N", "4a", 0.4698, 0.3893, 0.3761]], "relaxed_in": "r²SCAN+rVV10", "starting_structure": "a measured one from the Crystallography Open Database"}, "values": {"filled_shells": {"C 2p": {"electrons_per_atom": 2.4, "centre_eV": -5.43, "lower_mark_eV": -10.3, "upper_mark_eV": -0.7}, "H 1s": {"electrons_per_atom": 0.6, "centre_eV": -6.86, "lower_mark_eV": -10.0, "upper_mark_eV": -4.3}, "O 2p": {"electrons_per_atom": 5.0, "centre_eV": -3.38, "lower_mark_eV": -7.1, "upper_mark_eV": -1.1}, "N 2p": {"electrons_per_atom": 3.5, "centre_eV": -4.39, "lower_mark_eV": -10.4, "upper_mark_eV": -0.9}}, "shares_within_0.3_eV_of_the_valence_band_top_percent": {"N 2p": 65, "C 2p": 33, "O 2p": 1, "the rest": 1}, "shares_within_0.3_eV_of_the_conduction_band_bottom_percent": {"C 2p": 52, "N 2p": 43, "the rest": 5}, "shares_of_the_highest_filled_state_percent": {"N 2p": 68, "C 2p": 30, "O 2p": 1, "the rest": 1}, "shares_of_the_lowest_empty_state_percent": {"C 2p": 54, "N 2p": 38, "H 1s": 1, "the rest": 7}}, "ground_state": {"method": "r²SCAN+rVV10", "program": "our DFT code", "energy_above_hull_meV_per_atom": 215, "magnetic_order": "none"}, "notes_on_the_results": {"notes": ["What a shell has below the lowest energy that is counted, as in the 2s bands of N, O and F, is left out, so its count can be short. That limit may run through a band here, so the marks and centres of C 2p, H 1s and N 2p may depend on it.", "The remaining notes are on the crystal's structure and ground state.", "Its volume ends 7% smaller and its cell's a ends 7% shorter than in the measured structure from which it began. The calculation leaves out thermal and zero-point expansion."]}, "run_times": {"this_property": ["Our DFT code, r²SCAN+rVV10 single point with density of states (34 atoms, 147 k-points, 1,536-point k-mesh for the density of states): 3.8 min on 16 vCPUs (Intel Xeon)."]}}